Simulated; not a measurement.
{"title": "Infrared bands before and after a step. BH₃(g) → BH₂* + H*, at two bonded surface atoms (bare Ge and bare Ge) on otherwise H-covered Si(110)", "sort": "dissociative adsorption", "process": "epitaxy on Si from the vapour, or its doping, pretreatment or contamination", "equation": "BH₃(g) → BH₂* + H*", "surface": "H-covered Si(110): unreconstructed. Each dangling bond bears H, except at the reacting site. The site is two bonded surface atoms (Ge and Ge), which are bare. What it costs to uncover a site isn't counted. In the equation, * marks a group on the surface.", "molecules": ["borane"], "series": [{"series": "dissociative adsorption, as the site's atoms change (reaction: BH₃(g) → BH₂* + H*; crystal: Si; face: (110); cover of the other sites: H; site: two bonded surface atoms)", "what_changes": "the site's atoms", "here": "at two bonded surface atoms (bare Ge and bare Ge)"}, {"series": "dissociative adsorption, as the face changes (reaction: BH₃(g) → BH₂* + H*; crystal: Si; cover of the other sites: H; site's atoms: Ge and Ge)", "what_changes": "the face", "here": "(110), at two bonded surface atoms (bare Ge and bare Ge)"}, {"series": "dissociative adsorption, as the reaction changes (crystal: Si; face: (110); cover of the other sites: H; at two bonded surface atoms (bare Ge and bare Ge))", "what_changes": "the reaction", "here": "BH₃(g) → BH₂* + H*"}], "method": {"structures": "The slab has 5 atomic layers, and was built at the bulk's r²SCAN+rVV10 lattice constants. Its lowest layer is held, as is the underside's ending of H. The top's reconstruction and cover were chosen, and weren't tested against others. A learned potential (or in a few steps a rule) proposed the step's product, and r²SCAN+rVV10 in our DFT code relaxed it and the surface before the step. Lower forms may exist. The periodic cell is 11.53 by 10.87 Å at 90°, with about 10 Å of vacuum along z. For this record each method relaxed all but the 24 held atoms again, in that same cell, by our quasi-Newton optimiser on VASP's forces, to 0.015 eV/Å unless a doubt says otherwise.", "dft": "Plane-wave PAW DFT in VASP 6.6.1, with a cutoff of 520 eV, a 2×2 mesh of k-points shifted from Γ by 0.5 and 0.5 of a step, Gaussian smearing of 0.02 eV, a dipole correction, and no spin unless a note says so. A value is r²SCAN+rVV10's unless it names another method.", "vibrations": "Each method's force constants are from central differences of its forces, at ±0.03 Å, or ±0.015 Å for an H on C, N, O, F or another H. Only the atoms whose positions are listed move: the added and the reacting groups, some other groups whose bond to H the step stretches, shortens or turns, and some of the atoms that hold them. The others are held in place, and atoms that a translation of the slab relates share their constants.", "bands": "A band gathers nearby modes with one assignment, and gives their summed intensity and their mean wavenumber, weighted by the intensities of r²SCAN+rVV10's modes. Another method's modes, and those with every moving H replaced by D, are matched by overlap, and left out where that is poor. Modes under 300 cm⁻¹ aren't given, nor the slab's own, nor most that are dark because like groups move out of phase. A band's coupling is the kinetic energy that the held neighbours would have as free masses, as a share of its own. It's stated from 4%, where the band is less sure, and the band is left out from 8%, or from 30% for a ligand's own motion. Some that are given still lie among the slab's own phonons, and would mix with them.", "assignments": "Our code makes the assignments, by each bond's share of the potential energy and the bends' kinetic energies. Shares are rough for bends, and for bonds in a ring or a bridge, so a name with a share under half is unsure too. “On” lists a group's bonded neighbours, and a dash says nothing of a bond's order. Symmetric and antisymmetric compare a bridge's bonds to like atoms, and otherwise the like bonds of the atom that is named first. A force constant is the Cartesian one between the bond's two atoms, along the bond, and not a valence one.", "intensities": "An intensity is the usual double-harmonic one, per mole of cells, for only the named directions of the field. The normal one is from the slope of the whole cell's dipole, so it includes the slab's screening, and is that for a field in the vacuum. That slope is found from the forces in fields of ±0.1 V/Å. The in-plane one sums both directions, from PBEsol's Born charges by perturbation theory, with no dipole correction. These are rough on so few k-points, and what their sum misses zero by is taken off the slab's own heavy atoms. No in-plane one is given for a structure with spin, a gap under 0.5 eV or Born charges that failed our checks, where a band that looks weak may be strong for a field along the surface.", "anharmonicity": "“With anharmonicity” is an estimate for stretches of H, which takes each bond as a Morse oscillator whose exponent is from DFT's forces at ±0.06 Å, with one exponent for all of a carbon's H. It's rough for hydrogen-bonded groups."}, "known_errors": ["Against 31 measured bands of groups on semiconductors, r²SCAN+rVV10's wavenumbers (with anharmonicity for stretches of H, and otherwise harmonic) are a median 0.6% off, or 12 cm⁻¹, with 12 too high. 30 are within 6%, and the worst is 7% off. Of 23 differences of 20 cm⁻¹ or more between like bands, 23 have the right sign, and their median error is 30%. That passed our marks, which were a median of 2.5%, nine in ten within 6%, four signs in five, and differences to 50%.", "Intensities weren't checked on surfaces. In 21 measured bands of 8 small gases, r²SCAN+rVV10's are a median 18% off, and lie between 0.7 and 1.6 times the measured ones, which are themselves unsure by 10 to 20%.", "On 10 structures, letting one more shell of atoms move moved the bands above 1200 cm⁻¹ by a median of under 0.1% (at most 0.9%), and moved or split the lower ones by a median 0.7% (at most 7.4%). The former's intensities of over 10 km/mol changed by a median of under 1% (at most 87%).", "On 10 structures, a cutoff of 800 eV with finer grids (or on a metal a finer k-mesh and semicore shells) moved the bands above 1200 cm⁻¹ by a median 0.4% (at most 0.9%), and moved or split the lower ones by a median 0.2% (at most 2.1%). The former's intensities of over 10 km/mol changed by a median 3% (at most 25%).", "Wavenumbers are unscaled, and are for this one structure at rest, with its periodic images moving in phase. Overtones, Fermi resonances, line widths, temperature, other conformers and sites, and coupling to groups that are held are all left out."], "before_the_step": {"moving_atoms": "SiH", "modes_given": "3 of 6", "bands": [{"assignment": "Si–H stretch of SiH on Ge and two Si", "at": "Si4", "modes": 1, "harmonic_per_cm": {"r²SCAN+rVV10": 2129, "rev-vdW-DF2": 2049, "PBEsol": 2061}, "with_anharmonicity_per_cm": 2048, "harmonic_with_D_per_cm": 1531, "bond_Å": {"r²SCAN+rVV10": 1.497, "rev-vdW-DF2": 1.511, "PBEsol": 1.513}, "force_constant_eV_per_Å2": 15.6}, {"assignment": "bend of SiH on Ge and two Si", "at": "Si4", "modes": 2, "harmonic_per_cm": {"r²SCAN+rVV10": 620, "rev-vdW-DF2": 595, "PBEsol": 583}, "range_per_cm": [609, 639], "harmonic_with_D_per_cm": 459, "normal_intensity_km_per_mol": {"r²SCAN+rVV10": 1.3, "rev-vdW-DF2": 1.3, "PBEsol": 0.9}, "in_plane_intensity_km_per_mol": {"PBEsol": 510}}], "agreement": "rev-vdW-DF2's wavenumbers lie a mean 3.9% below r²SCAN+rVV10's. PBEsol's wavenumbers lie a mean 4.6% below r²SCAN+rVV10's.", "positions_Å": "Si4 1.92 2.67 13.63; H75 1.83 3.59 14.81"}, "after_the_step": {"moving_atoms": "BGe₂SiH₄", "modes_given": "12 of 24", "bands": [{"assignment": "antisymmetric B–H stretch of BH₂ on Ge", "at": "B83", "modes": 1, "harmonic_per_cm": {"r²SCAN+rVV10": 2682, "rev-vdW-DF2": 2622}, "with_anharmonicity_per_cm": 2583, "harmonic_with_D_per_cm": 2007, "normal_intensity_km_per_mol": {"r²SCAN+rVV10": 1.9, "rev-vdW-DF2": 1.9}, "bond_Å": {"r²SCAN+rVV10": 1.19, "rev-vdW-DF2": 1.198}, "force_constant_eV_per_Å2": 22.7}, {"assignment": "symmetric B–H stretch of BH₂ on Ge", "at": "B83", "modes": 1, "harmonic_per_cm": {"r²SCAN+rVV10": 2574, "rev-vdW-DF2": 2515}, "with_anharmonicity_per_cm": 2475, "harmonic_with_D_per_cm": 1861, "normal_intensity_km_per_mol": {"r²SCAN+rVV10": 33, "rev-vdW-DF2": 28}, "bond_Å": {"r²SCAN+rVV10": 1.192, "rev-vdW-DF2": 1.199}, "force_constant_eV_per_Å2": 22.5}, {"assignment": "Si–H stretch of SiH on Ge and two Si", "at": "Si4", "modes": 1, "harmonic_per_cm": {"r²SCAN+rVV10": 2154, "rev-vdW-DF2": 2077}, "with_anharmonicity_per_cm": 2075, "harmonic_with_D_per_cm": 1549, "bond_Å": {"r²SCAN+rVV10": 1.493, "rev-vdW-DF2": 1.507}, "force_constant_eV_per_Å2": 16.0}, {"assignment": "Ge–H stretch of GeH on Ge and two Si", "at": "Ge5", "modes": 1, "harmonic_per_cm": {"r²SCAN+rVV10": 2062, "rev-vdW-DF2": 1976}, "with_anharmonicity_per_cm": 1982, "harmonic_with_D_per_cm": 1468, "normal_intensity_km_per_mol": {"r²SCAN+rVV10": 10, "rev-vdW-DF2": 9.0}, "bond_Å": {"r²SCAN+rVV10": 1.541, "rev-vdW-DF2": 1.555}, "force_constant_eV_per_Å2": 14.8}, {"assignment": "scissor of BH₂ on Ge", "at": "B83", "modes": 1, "harmonic_per_cm": {"r²SCAN+rVV10": 1120, "rev-vdW-DF2": 1085}, "harmonic_with_D_per_cm": 853}, {"assignment": "wag of BH₂ on Ge", "at": "B83", "modes": 1, "harmonic_per_cm": {"r²SCAN+rVV10": 865, "rev-vdW-DF2": 826}, "harmonic_with_D_per_cm": 679, "normal_intensity_km_per_mol": {"r²SCAN+rVV10": 2.0, "rev-vdW-DF2": 2.4}}, {"assignment": "rock of BH₂ on Ge", "at": "B83", "share_percent": 72, "mixed_with": "bend of SiH on Ge and two Si (25%)", "modes": 1, "harmonic_per_cm": {"r²SCAN+rVV10": 635, "rev-vdW-DF2": 618}, "harmonic_with_D_per_cm": 490, "normal_intensity_km_per_mol": {"r²SCAN+rVV10": 0.3, "rev-vdW-DF2": 0.0}}, {"assignment": "bend of SiH on Ge and two Si", "at": "Si4", "modes": 2, "harmonic_per_cm": {"r²SCAN+rVV10": 627, "rev-vdW-DF2": 606}, "range_per_cm": [621, 628], "harmonic_with_D_per_cm": 473, "normal_intensity_km_per_mol": {"r²SCAN+rVV10": 1.3, "rev-vdW-DF2": 1.6}}, {"assignment": "Ge–B stretch of BH₂ on Ge", "at": "B83", "modes": 1, "harmonic_per_cm": {"r²SCAN+rVV10": 581, "rev-vdW-DF2": 570}, "harmonic_with_D_per_cm": 538, "normal_intensity_km_per_mol": {"r²SCAN+rVV10": 1.6, "rev-vdW-DF2": 1.1}, "bond_Å": {"r²SCAN+rVV10": 2.0, "rev-vdW-DF2": 2.001}, "force_constant_eV_per_Å2": 12.3}, {"assignment": "bend of GeH on Ge and two Si", "at": "Ge5", "modes": 2, "harmonic_per_cm": {"r²SCAN+rVV10": 576, "rev-vdW-DF2": 554}, "harmonic_with_D_per_cm": 412, "normal_intensity_km_per_mol": {"r²SCAN+rVV10": 0.0, "rev-vdW-DF2": 0.2}}], "agreement": "rev-vdW-DF2's wavenumbers lie a mean 3.2% below r²SCAN+rVV10's, and it agrees on the order of 6 of 6 pairs of bands 20 to 200 cm⁻¹ apart.", "positions_Å": "Ge2 3.75 1.32 13.68; Si4 1.88 2.77 13.61; Ge5 5.79 2.73 13.66; H75 1.88 3.63 14.83; B83 4.41 0.89 15.52; H84 5.83 3.66 14.89; H85 4.04 1.61 16.39; H86 5.26 0.07 15.71"}, "difference_spectrum": {"about": "r²SCAN+rVV10's harmonic spectrum of the moving groups alone, after the step less before, for a field along the normal, with Gaussian lines 20 cm⁻¹ wide at half height. These are its largest peaks above 950 cm⁻¹ that come from the bands given, each as the km/mol of one line of the same height. A band that only shifts makes a loss beside a gain, though one of the two can be too low or too weak to be listed. Gases aren't included. Nor are any groups that were held, whose intensities can change by as much or more, as an adsorbate screens or turns them.", "peaks": [{"per_cm": 2682, "gain": 1.9, "mostly": "antisymmetric B–H stretch of BH₂ on Ge"}, {"per_cm": 2574, "gain": 33, "mostly": "symmetric B–H stretch of BH₂ on Ge"}, {"per_cm": 2154, "mostly": "Si–H stretch of SiH on Ge and two Si"}, {"per_cm": 2129, "mostly": "Si–H stretch of SiH on Ge and two Si"}, {"per_cm": 2062, "mostly": "Ge–H stretch of GeH on Ge and two Si"}, {"per_cm": 1120, "mostly": "scissor of BH₂ on Ge"}]}, "notes": ["PBEsol gives no values after the step. It relaxed to another structure than r²SCAN+rVV10's, in which Ge5–B83 formed."], "run_times": ["r²SCAN+rVV10 relaxation in VASP, after a rough warm-up in PBEsol, 2 runs (82 to 86 atoms): 776 to 1,431 s each on 32 vCPUs (Intel Xeon).", "r²SCAN+rVV10 force constants and dipole derivatives by finite differences in VASP, after a rough warm-up in PBEsol, 3 runs (82 to 86 atoms): 1,496 to 5,603 s each on 32 vCPUs (AMD EPYC, Intel Xeon).", "r²SCAN+rVV10 forces in two fields along the normal in VASP, after a rough warm-up in PBEsol, 2 runs (82 to 86 atoms): 462 to 616 s each on 32 vCPUs (AMD EPYC, Intel Xeon).", "rev-vdW-DF2 relaxation in VASP, after a rough warm-up in PBEsol, 2 runs (82 to 86 atoms): 625 to 658 s each on 16 vCPUs (AMD EPYC, Intel Xeon).", "rev-vdW-DF2 force constants and dipole derivatives by finite differences in VASP, after a rough warm-up in PBEsol, 2 runs (82 to 86 atoms): 2,779 to 9,840 s each on 16 vCPUs (AMD EPYC).", "rev-vdW-DF2 forces in two fields along the normal in VASP, after a rough warm-up in PBEsol, 2 runs (82 to 86 atoms): 529 to 725 s each on 16 vCPUs (AMD EPYC).", "PBEsol relaxation in VASP, after a rough warm-up in PBEsol, 2 runs (82 to 86 atoms): 452 to 944 s each on 16 vCPUs (Intel Xeon).", "PBEsol force constants and dipole derivatives by finite differences in VASP, after a rough warm-up in PBEsol, 2 runs (82 to 86 atoms): 1,174 to 4,372 s each on 16 vCPUs (AMD EPYC, Intel Xeon).", "PBEsol Born charges by perturbation theory in VASP, after a rough warm-up in PBEsol, 2 runs (82 to 86 atoms): 1,471 to 1,851 s each on 16 vCPUs (AMD EPYC).", "PBEsol forces in two fields along the normal in VASP, after a rough warm-up in PBEsol, 2 runs (82 to 86 atoms): 333 to 388 s each on 16 vCPUs (AMD EPYC)."]}